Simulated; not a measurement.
{"formula": "MoNiB", "space_group": "Pnma", "property": "Bader charges", "method": {"name": "r²SCAN, with Bader's analysis of the density", "program": "our DFT code", "known_error": "In our tests on over 100 crystals, our DFT code's and VASP's mean charges of an element differed by 0.01 e in the median, and by about 0.3 e at most, in perchlorates, where our DFT code's match a calculation with all the electrons."}, "notes": ["A Bader charge is not an oxidation state: in a salt it's usually smaller, and in an alloy it also counts how the atoms share the space.", "Our own script averages the atoms' charges, and gives any maximum of the density on a bond between two like atoms of a non-metal or metalloid to those atoms.", "Electrons between the atoms, as in an electride, count as an atom's unless the density has a maximum there."], "values": {"mean_charges_e": {"Mo": 0.9, "Ni": -0.17, "B": -0.73}, "mean_basin_volumes_Å3": {"Mo": 12.3, "Ni": 9.8, "B": 8.5}}, "structure": {"cell": {"a": 5.714, "b": 3.246, "c": 6.601}, "sites": [["Mo", "4c", 0.0286, 0.25, 0.169], ["Ni", "4c", 0.1453, 0.25, 0.5572], ["B", "4c", 0.2721, 0.25, 0.871]], "relaxed_in": "r²SCAN", "starting_structure": "a calculated one from the Alexandria database"}, "ground_state": {"method": "r²SCAN", "program": "our DFT code", "energy_above_hull_meV_per_atom": 15, "magnetic_order": "none"}, "run_times": {"this_property": ["Our DFT code, r²SCAN single point with Bader charges (12 atoms, 720 k-points): 63 s on 4 vCPUs (AMD EPYC)."]}}